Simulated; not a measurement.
{"formula": "TaNb14V", "space_group": "P4/mmm", "property": "relaxed structure and formation energy", "method": {"name": "r²SCAN", "program": "dft", "known_error": "On magnetic metals in our tests, it missed measured formation enthalpies by 0.08 eV per atom and volumes by 2% on average. Its competing phases and elements may have used any of our builds. Put on one zero, their energies agreed within 0.13 meV per atom in nine of ten, but about one magnetic run in fifty ended in another state."}, "notes": ["A learned potential took the relaxation's first steps, and DFT finished it. No distortion of lower symmetry was looked for, except any that an order of spins or orbitals brings, so the crystal may be unstable against one.", "The values with spin–orbit coupling rest on a further run, with no atom moved and the spins started along c. All the others leave it out.", "The hull is built from a list of measured and predicted phases of these elements, in the same method. Most of those were relaxed by a learned potential and then loosely by DFT, which in a few left the potential's cell as it was.", "In our tests the cohesive energies of 22 transition metals missed by 0.4 eV per atom on average, and a compound carries its elements' errors in proportion.", "The states at the Fermi level are averaged over about 0.1 eV.", "A label such as Nb1 counts that element's sites, in the structure's order.", "The formation energy is relative to bcc Ta, bcc Nb and bcc V.", "Our list of phases has no other structure of this formula, so none was compared.", "r²SCAN can give a metal moments that are too large, or that the real one lacks, and can choose the wrong order."], "values": {"formation_energy_eV_per_atom": 0.006, "energy_above_hull_meV_per_atom": 19, "cohesive_energy_eV_per_atom": 6.41, "band_gap_eV": 0.0, "states_at_fermi_level_per_eV_per_atom": 1.18, "unenhanced_sommerfeld_coefficient_mJ_per_K2_per_mol_of_atoms": 2.78, "density_g_per_cm3": 8.91, "volume_Å3_per_atom": 17.85, "magnetic_order": "antiferromagnetic", "kind_of_order_is_decided_in_this_method": true, "net_moment_μB_per_formula_unit": 0.0, "formation_energy_with_spin_orbit_eV_per_atom": 0.005, "band_gap_with_spin_orbit_eV": 0.0, "states_at_fermi_level_with_spin_orbit_per_eV_per_atom": 1.19, "dimensions_of_bonding": 3, "is_polar": false, "nearest_neighbours_Å": {"Nb–Nb": 2.84, "Nb–V": 2.84, "Ta–Nb": 2.86}, "neighbours": {"Ta": "14 Nb (8 at 2.86 and 6 at 3.29 Å)", "Nb1": "12 Nb (8 at 2.86 and 4 at 3.29 Å) and 2 Ta at 3.29 Å", "Nb2": "12 Nb (8 at 2.84 and 4 at 3.29 Å) and 2 V at 3.29 Å", "Nb3": "14 Nb (8 at 2.85 and 6 at 3.29 Å)", "Nb4": "10 Nb (8 at 2.85 and 2 at 3.29 Å), 2 Ta at 3.29 Å and 2 V at 3.29 Å", "Nb5": "1 V at 2.84 Å, 12 Nb (6 at 2.84 to 2.86 and 6 at 3.28 to 3.31 Å) and 1 Ta at 2.86 Å", "V": "14 Nb (8 at 2.84 and 6 at 3.29 Å)"}, "lowest_mixture_of_other_formulas": [{"formula": "TaNb15", "space_group": "Cmmm", "share_of_atoms": 0.5, "formation_energy_eV_per_atom": -0.001, "structure_is_by_analogy": true}, {"formula": "Nb", "share_of_atoms": 0.406}, {"formula": "TaV2", "space_group": "P6_3/mmc", "share_of_atoms": 0.094, "formation_energy_eV_per_atom": -0.136, "structure_is_by_analogy": true}], "energy_above_that_mixture_meV_per_atom": 19}, "structure": {"cell": {"a": 6.588, "c": 6.58}, "sites": [["Ta", "1a", 0, 0, 0], ["Nb", "1b", 0, 0, 0.5], ["Nb", "1d", 0.5, 0.5, 0.5], ["Nb", "2e", 0, 0.5, 0.5], ["Nb", "2f", 0, 0.5, 0], ["Nb", "8r", 0.2513, 0.2513, 0.2492], ["V", "1c", 0.5, 0.5, 0]], "relaxed_in": "r²SCAN", "before_relaxation": {"source": "a calculated one from the Alexandria database", "space_group": "P4/mmm", "cell": {"a": 6.605, "c": 6.6}, "sites": [["Ta", "1a", 0, 0, 0], ["Nb", "1b", 0, 0, 0.5], ["Nb", "1d", 0.5, 0.5, 0.5], ["Nb", "2e", 0, 0.5, 0.5], ["Nb", "2f", 0, 0.5, 0], ["Nb", "8r", 0.2526, 0.2526, 0.2475], ["V", "1c", 0.5, 0.5, 0]]}}, "notes_on_the_results": {"notes": ["The TaV₂ in the mixture lies 15 meV per atom below a measured form, which is in space group Fd-3m (COD 1527465).", "The relaxed crystal is itself among the listed phases, one from Alexandria."]}, "run_times": {"relaxation_and_ground_state": ["The learned potential PET-OMat, first guess at the structure, which DFT may not use (16 atoms): 8 s on 4 vCPUs (Intel Xeon).", "r²SCAN single point, 4 runs (16 atoms): from 17 s (36 k-points, spin-polarised) to 36 s (128 k-points, spin-polarised, light settings) on 4 vCPUs (Intel Xeon), summing to 1.8 min.", "r²SCAN single point, 7 runs (spin-polarised): from 29 s (32 atoms, 64 k-points, light settings) to 90 s (32 atoms, 7×7×7 k-mesh) on 16 vCPUs (Intel Xeon), summing to 5.9 min.", "r²SCAN relaxation (16 atoms, 128 k-points, spin-polarised, 5 steps): 48 s on 16 vCPUs (Intel Xeon).", "r²SCAN single point with band energies (32 atoms, 7×7×7 k-mesh, bands at 59 k-points, spin-polarised): 2.8 min on 16 vCPUs (Intel Xeon).", "r²SCAN single point with density of states (32 atoms, 75 k-points, 600-point k-mesh for the density of states, spin-polarised): 87 s on 16 vCPUs (Intel Xeon).", "r²SCAN+SOC single point with density of states (32 atoms, 75 k-points, 600-point k-mesh for the density of states): 5.0 min on 16 vCPUs (Intel Xeon).", "Together these used 4.4 vCPU-hours."]}}